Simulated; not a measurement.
{"material": "amorphous Fe₄₆Co₃₅Hf₁₀Zr₉", "nominal_atomic_percent": {"Co": 35.0, "Fe": 46.0, "Hf": 10.0, "Zr": 9.0}, "how_its_cells_were_made": "The learned potential PET-OMat-S 1.0 cooled 4 melts of about 100 atoms (starting temperature 1800 to 2000 K) at 14 to 15 K/ps, with its pressure corrected to DFT's, to 45% of their starting temperature, and then to 300 K in a few ps. VASP, in r²SCAN at one k-point, with collinear spin from a ferromagnetic start, then relaxed each glass's atoms and volume at 0 K. So fast a quench leaves more disorder than a real glass has, and the composition may really crystallise or unmix.", "cell": "Number 3 of 4. One cell's values scatter about the glass's.", "atoms_in_the_cell": {"Co": 34, "Fe": 45, "Hf": 10, "Zr": 9}, "structure": {"method": "A learned potential's quench, relaxed in r²SCAN by VASP.", "cubic_cell_side_angstrom": 10.971, "positions_angstrom": {"Co": [[7.45, 10.48, 10.64], [4.85, 2.22, 8.71], [8.47, 9.94, 1.96], [3.98, 1.53, 3.28], [4.52, 3.99, 3.04], [3.21, 0.11, 1.6], [2.24, 3.83, 3.89], [9.52, 1.11, 8.74], [6.01, 8.64, 6.38], [8.99, 6.31, 0.27], [8.19, 2.87, 4.49], [5.59, 6.07, 3.6], [9.82, 0.23, 10.92], [7.74, 1.8, 10.53], [0.74, 5.63, 3.03], [3.05, 6.43, 6.92], [6.78, 1.61, 5.89], [6.01, 3.88, 5.0], [4.32, 7.96, 4.92], [7.89, 5.24, 4.44], [6.6, 8.91, 3.88], [0.38, 5.87, 7.67], [6.17, 2.0, 3.51], [10.23, 10.8, 6.99], [5.28, 0.15, 7.19], [9.38, 8.78, 0.15], [10.19, 5.01, 9.69], [6.98, 4.09, 2.59], [2.11, 8.38, 5.75], [6.37, 9.48, 8.63], [0.43, 5.42, 0.7], [8.54, 3.36, 8.83], [1.94, 4.17, 6.6], [6.2, 3.93, 9.59]], "Fe": [[10.97, 9.65, 9.4], [3.14, 1.51, 10.49], [7.7, 5.68, 9.29], [8.99, 2.25, 6.73], [8.05, 4.05, 0.28], [3.81, 5.03, 5.17], [8.74, 9.65, 8.83], [2.77, 6.6, 3.78], [5.06, 8.73, 10.64], [1.59, 7.7, 8.48], [0.52, 3.42, 2.02], [2.82, 10.76, 5.73], [0.51, 7.56, 10.68], [2.82, 2.71, 1.61], [0.04, 3.44, 8.19], [1.12, 6.07, 5.48], [2.13, 5.29, 9.1], [1.44, 3.47, 10.62], [1.84, 7.64, 1.73], [7.66, 0.21, 3.82], [2.65, 9.55, 3.54], [0.67, 8.01, 3.94], [0.9, 1.14, 9.3], [7.94, 7.54, 5.28], [4.26, 4.37, 7.7], [1.39, 10.0, 7.55], [0.52, 10.2, 5.02], [9.84, 6.47, 4.28], [10.34, 7.35, 1.94], [2.76, 5.17, 1.48], [9.38, 4.81, 2.29], [7.71, 7.68, 7.77], [2.54, 2.89, 8.46], [5.08, 0.08, 9.8], [7.1, 1.19, 8.38], [0.92, 1.27, 0.8], [9.81, 0.94, 4.66], [7.34, 7.93, 10.34], [3.05, 6.94, 10.72], [9.71, 7.3, 9.06], [3.12, 0.6, 8.13], [9.38, 9.18, 4.09], [6.71, 3.56, 7.32], [10.14, 2.71, 10.63], [3.84, 4.09, 10.33]], "Hf": [[0.99, 1.62, 6.56], [5.97, 6.12, 6.26], [10.38, 8.19, 6.58], [3.88, 9.0, 7.66], [5.12, 10.6, 4.68], [7.89, 10.24, 6.29], [8.99, 5.32, 6.91], [1.46, 1.28, 3.55], [4.43, 8.0, 2.2], [4.01, 2.35, 5.86]], "Zr": [[2.48, 9.73, 10.45], [5.03, 6.59, 9.01], [10.6, 3.76, 4.77], [0.18, 9.92, 1.97], [5.53, 2.44, 0.82], [8.92, 1.81, 2.04], [5.76, 5.59, 0.75], [5.91, 10.55, 1.68], [7.71, 7.29, 2.4]]}}, "density": {"method": "The volume that VASP's r²SCAN gave after the learned potential's quench.", "known_error": "Against 31 measured amorphous metals it was 3% high on average, and its root-mean-square error in a change was 9%.", "g_per_cm3": 8.96}}